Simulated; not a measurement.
{"formula": "C9H4ClErN2O8", "space_group": "P-1", "property": "refractive index and optical absorption", "method": {"name": "r²SCAN+rVV10 by independent particles, moved to HSE06's gap, without excitons, local fields, phonons or spin–orbit coupling", "program": "our DFT code"}, "notes": ["Local fields would lower the index and the absorption most for light polarised perpendicular to its layers. In our tests on four layered semiconductors, that index less the one within the layers was 0.2 to 0.6 too high, so a large birefringence may be half the real one, and a small one many times too small or of the wrong sign. The 4f electrons of Er are held in the core, so every transition from or to them is missing, and the real crystal can absorb light below these onsets.", "The onsets share the error of HSE06's gap. In our tests on six semiconductors with 4f electrons in the core, HSE06's gap was narrower than the measured one, mostly an edge of absorption, by 0.35 eV on average and by up to 0.6.", "Coordinates of k are in the reciprocal axes of the conventional cell.", "The remaining notes are on the crystal's structure and ground state.", "Er is calculated as trivalent, with its 4f electrons held in the core, so their moment and levels are left out. Its PAW file is pslibrary's, regenerated with an added f projector that was set by agreement with VASP.", "The gap in r²SCAN+rVV10 is usually too narrow, but the 4f levels that are left out, above all Pr's and Tb's, can really lie inside a wide gap, and make the real one narrower still."], "structure": {"cell": {"a": 6.908, "b": 7.951, "c": 11.172, "alpha": 101.61, "beta": 109.79, "gamma": 96.83}, "sites": [["Er", "2i", 0.1469, 0.3278, 0.0558], ["C", "2i", 0.0932, 1.0034, 0.1911], ["C", "2i", 0.1699, 0.9586, 0.3204], ["C", "2i", 0.2037, 0.0989, 0.4272], ["C", "2i", 0.1986, 0.6384, 0.2364], ["C", "2i", 0.2063, 0.791, 0.339], ["C", "2i", 0.269, 0.073, 0.5532], ["C", "2i", 0.2755, 0.7661, 0.466], ["C", "2i", 0.3038, 0.9062, 0.5697], ["C", "2i", 0.3847, 0.0972, 0.7592], ["O", "2i", 0.0714, 0.0893, 0.9009], ["O", "2i", 0.1278, 0.6314, 0.1112], ["O", "2i", 0.1697, 0.719, 0.9013], ["O", "2i", 0.1914, 0.1419, 0.183], ["O", "2i", 0.1943, 0.5433, 0.7117], ["O", "2i", 0.2607, 0.5052, 0.2672], ["O", "2i", 0.2908, 0.4527, 0.9104], ["O", "2i", 0.5, 0.6982, 0.8936], ["N", "2i", 0.3198, 0.1895, 0.6736], ["N", "2i", 0.3758, 0.9265, 0.7032], ["H", "2i", 0.1813, 0.2267, 0.4118], ["H", "2i", 0.3103, 0.6408, 0.48], ["H", "2i", 0.4452, 0.8419, 0.7516], ["H", "2i", 0.4402, 0.1471, 0.8648], ["Cl", "2i", 0.2837, 0.5985, 0.8504]], "relaxed_in": "r²SCAN+rVV10", "starting_structure": "a measured one from the Crystallography Open Database"}, "values": {"refractive_index_at_long_wavelengths": 1.83, "electronic_permittivity": 3.33, "refractive_index_at_589_nm": 1.89, "refractive_index_at_589_nm_by_polarisation": {"at 13° from a": 1.61, "at 16° from b": 1.91, "at 32° from c": 2.12}, "birefringence_at_long_wavelengths": 0.425, "birefringence_at_589_nm": 0.515, "abbe_number": 16, "onset_of_direct_absorption_at_1_per_μm_eV": 3.89, "onset_above_band_gap_eV": 0.0, "onset_of_direct_absorption_at_10_per_μm_eV": 3.92, "direct_absorption_at_589_nm_per_μm": 0, "efficiency_of_an_ideal_solar_cell_0.5_μm_thick_by_direct_absorption_percent": 0.1}, "ground_state": {"method": "r²SCAN+rVV10", "program": "our DFT code", "energy_above_hull_meV_per_atom": 513, "magnetic_order_without_4f_moments": "none"}, "notes_on_the_results": {"notes": ["Every transition is moved up by 0.69 eV, which makes the least direct gap 3.89 eV, as in HSE06. That is also its band gap.", "The transition across r²SCAN+rVV10's least direct gap, at the zone-boundary point k = (0, 0.5, 0), is weak: its Kane energy 2|p|²/m is 0.56 eV, as a mean over polarisations. That is summed over the 2 transitions within about 0.03 eV of the lowest. The first transition at that point whose mean Kane energy is 1 eV or more lies 0.25 eV higher. But absorption is strong just above that gap, so the transition across the least direct gap doesn't describe the edge.", "Some polarisation reaches 1 per μm at 3.89 eV, and at 4.10 eV all of them do, a spread of 0.22 eV. The first polarisation lies at 30° from c and the last at 21° from a, 85° apart.", "Up to 11 eV, the mean ε₂, smoothed, has peaks of 4.0 at 4.4 eV, 3.4 at 5.1 eV and 1.4 at 6.1 eV."], "on_the_method": {"known_error": "We have no test with 4f electrons held in the core, and in our tests on 54 other crystals with direct gaps over 1.2 eV, it missed the refractive index measured below the gap by 3% on average."}}, "run_times": {"this_property": ["Our DFT code, HSE06 single point with band energies (50 atoms, 12 k-points, bands at 6 k-points): 8.3 min on 16 vCPUs (AMD EPYC).", "Our DFT code, r²SCAN+rVV10 single point with independent-particle optics, 2 runs (50 atoms, 36 k-points): 83 s (1 k-point for the optics, 83 empty bands) and 12 min (139 empty bands) on 16 vCPUs (AMD EPYC).", "Together these used 5.7 vCPU-hours."]}}